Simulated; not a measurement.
{"formula": "RbSn2Cl5", "space_group": "I4/mcm", "property": "Seebeck coefficient against doping and temperature", "of": {"carriers": "holes"}, "method": {"name": "Boltzmann equation at a constant relaxation time, on r²SCAN's bands with spin–orbit coupling and without rVV10", "program": "The DFT code and BoltzTraP2 26.3.1", "known_error": "In our only tests with gaps over 1 eV in r²SCAN, on three oxides and TiCoSb, whose gaps reach 2.2 eV, it fell short of all 14 measured coefficients, typically by a third."}, "notes": ["BoltzTraP2 interpolated the bands from 139 k-points that symmetry leaves distinct, and misses further points near the edges by about 1 meV.", "Each mass is that of one parabolic band with as many holes and the same conductivity or Seebeck coefficient.", "The values without an axis are for grains of all orientations side by side.", "While one sign of carrier conducts, the coefficient depends on how the relaxation time changes with energy, and not on its length. The second set of values has scattering in proportion to the density of states, which in doped crystals missed measurements by more, nearly always falling short, and sometimes had the wrong sign.", "The highest power factor is sought among the dopings of 10¹⁷ to 10²¹ per cm³ that give the coefficient the carriers' own sign, and leave the Fermi level within 0.5 eV of the gap.", "Doping only moves the Fermi level in the static crystal's bands, which is crude at 10²¹ per cm³. Phonon drag and polarons are left out, and whether the crystal can be so doped or so heated isn't calculated.", "The remaining notes are on the crystal's structure and ground state.", "The gap of a halide in r²SCAN+rVV10 is typically 25 to 35% too narrow, by our tests."], "structure": {"cell": {"a": 7.99, "c": 14.056}, "sites": [["Rb", "4a", 0, 0, 0.25], ["Sn", "8h", 0.1751, 0.6751, 0], ["Cl", "4c", 0, 0, 0], ["Cl", "16l", 0.1669, 0.6669, 0.3665]], "relaxed_in": "r²SCAN+rVV10", "starting_structure": "a calculated one from the Materials Cloud three-dimensional crystals database, as copied in the data set Massive Atomic Diversity"}, "values": {"net_doping_per_cm3": [1e+18, 1e+19, 1e+20, 1e+21], "seebeck_coefficient_microvolt_per_K": {"300 K": [663, 465, 267, 80], "600 K": [727, 529, 331, 136], "900 K": [761, 563, 364, 166]}, "seebeck_coefficient_with_scattering_by_density_of_states_microvolt_per_K": {"300 K": [622, 424, 229, 39], "600 K": [693, 495, 297, 104], "900 K": [739, 541, 343, 150]}, "seebeck_coefficient_by_axis_microvolt_per_K": {"a": {"300 K": [663, 465, 268, 80], "600 K": [730, 532, 334, 141], "900 K": [766, 567, 369, 172]}, "c": {"300 K": [663, 464, 267, 80], "600 K": [720, 521, 323, 124], "900 K": [749, 550, 351, 150]}}, "conductivity_over_relaxation_time_1e18_per_ohm_m_s": {"300 K": [0.015, 0.15, 1.5, 11], "600 K": [0.0095, 0.095, 0.93, 7.5], "900 K": [0.0066, 0.066, 0.65, 5.5]}, "conductivity_over_relaxation_time_by_axis_1e18_per_ohm_m_s": {"a": {"300 K": [0.016, 0.16, 1.6, 12], "600 K": [0.01, 0.1, 1.0, 8.3], "900 K": [0.0073, 0.073, 0.72, 6.2]}, "c": {"300 K": [0.012, 0.12, 1.2, 9.2], "600 K": [0.0077, 0.077, 0.75, 5.9], "900 K": [0.0051, 0.051, 0.5, 4.1]}}, "fermi_level_below_the_valence_band_top_eV": {"300 K": [-0.14, -0.08, -0.02, 0.07], "600 K": [-0.34, -0.23, -0.1, 0.03], "900 K": [-0.57, -0.39, -0.21, -0.01]}, "conductivity_mass_in_electron_masses": {"300 K": [1.9, 1.9, 1.9, 2.5], "600 K": [3.0, 3.0, 3.0, 3.8], "900 K": [4.3, 4.3, 4.4, 5.1]}, "seebeck_mass_in_electron_masses": {"300 K": [3.7, 3.7, 3.6, 2.8], "600 K": [3.1, 3.1, 3.0, 2.7], "900 K": [2.7, 2.6, 2.6, 2.4]}, "highest_power_factor_over_relaxation_time_1e10_W_per_m_K2_s": {"300 K": 13, "600 K": 16, "900 K": 16}, "doping_at_that_power_factor_per_cm3": {"300 K": 3e+20, "600 K": 5e+20, "900 K": 7e+20}, "seebeck_coefficient_at_that_power_factor_microvolt_per_K": {"300 K": 180, "600 K": 190, "900 K": 196}, "gap_of_these_bands_eV": 3.17}, "ground_state": {"method": "r²SCAN+rVV10", "program": "dft", "energy_above_hull_meV_per_atom": 0, "magnetic_order": "none"}, "notes_on_the_results": {"notes": ["The bands have a gap of 3.17 eV, against a gap of 3.23 eV without spin–orbit coupling.", "Within 0.3 eV of their top, the valence bands have maxima at a point near k = (0.32, 0.32, 1) (4 valleys), at the zone-boundary point k = (0.5, 0.5, 0.5) (2 valleys, 0.12 eV lower) and at the zone-boundary point k = (0, 0, 1) (one valley, 0.13 eV lower). Here k is in the reciprocal axes of the conventional cell. Valleys with a barrier of under 15 meV between them count as one."]}, "run_times": {"this_property": ["r²SCAN single point, 2 runs (16 atoms): 8 s (3×3×3 k-mesh) and 13 s (5×5×5 k-mesh) on 4 vCPUs (AMD EPYC).", "r²SCAN single point with band energies, 2 runs (16 atoms, 3×3×3 k-mesh): 8 s (bands at 42 k-points) and 10 s (bands at 32 k-points) on 16 vCPUs (AMD EPYC).", "r²SCAN single point with band energies (16 atoms, 3×3×3 k-mesh, bands at 10 k-points): 10 s on 4 vCPUs (AMD EPYC).", "r²SCAN+SOC single point with band energies, 3 runs (16 atoms, 3×3×3 k-mesh): from 16 s (bands at 18 k-points) to 65 s (bands at 98 k-points) on 16 vCPUs (AMD EPYC), summing to 2.0 min.", "BoltzTraP2, band interpolation and Boltzmann transport (16 atoms, 9 bands, 139 irreducible k-points): 6 s on 4 vCPUs (AMD EPYC).", "BoltzTraP2, band interpolation and search for valleys (16 atoms, 9 bands, 139 irreducible k-points): 3 s on 4 vCPUs (AMD EPYC).", "Together these used 39 vCPU-minutes."]}}